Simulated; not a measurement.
{"material": "amorphous Si₆₆Y₃₄ oxynitride with 58% N", "family": "silicate glasses and oxynitrides", "design": {"base": "Si", "second": "Y", "second_percent": 34, "third": null, "third_percent": 0, "fourth": null, "fourth_percent": 0, "nitrogen": 58}, "nominal_atomic_percent": {"N": 34.02, "O": 24.63, "Si": 27.29, "Y": 14.06}, "method": "The learned potential PET-MAD-S 1.6 cooled 6 melts of about 100 atoms (starting temperature 3900 to 4300 K) at 85 to 94 K/ps, with its pressure corrected to DFT's, to 45% of their starting temperature, and then to 300 K in a few ps. r²SCAN+rVV10 then relaxed each glass's atoms and volume at 0 K. Springs kept the hot anions from pairing. So fast a quench leaves more disorder than a real glass has, and the composition may really crystallise or unmix. VASP then calculated the cells in r²SCAN+rVV10 at one k-point, without spin. A cell counts as relaxed if no force is over 0.15 eV/Å. A learned potential proposes how the ions follow a strain or a field, and directions in which it slides are pinned. That can leave one cell's modulus a fifth too high. The moduli are Voigt's averages, an upper bound. Neighbours are counted within 1.32 times the cation's usual distance to its three nearest anions, and their means are over the cations. The mean bond length averages each kind of bond's median. The formation energy is from the elements' crystals and molecules, whose runs had their own cutoff and k-meshes, with no correction. The electrons' responses are plain r²SCAN's. The spectrum is of independent electrons on a finer mesh, with the empty bands raised by HSE06's shift. Tauc's line is fitted where α is 30,000 to 200,000 per cm, and no gap is given where it ends well below the cells' lowest transitions. The index is at 633 nm, from ε∞ in a finite field, with that spectrum's dispersion.", "check_against_measurements": {"summary": "Against measurements on dense films and bulk glasses of oxides and oxynitrides, this method's mean error, and its root-mean-square error in a change, were: density 1% low and 5% (45 cases); Young's modulus 18% low and 21% (29 cases); index 1% high and 3% (34 cases); dielectric constant κ 3% low and 37% (76 cases); Tauc gap 13% low and 23% (31 cases, and 1 with no value). Over amorphous materials of all sorts, they were 1% high and 2% for 50 bond lengths, and 1% high and 13% for 53 coordination numbers. No formation energy or thermal conductivity was compared.", "properties": {"density": {"bar": "met", "least_change_taken_as_resolved": "12%"}, "Young's modulus": {"bar": "missed, with an error in a change of 21% (23% among films), against a bar of 11% and 64% for predicting no change", "least_change_taken_as_resolved": "26%"}, "refractive index": {"bar": "missed, with an error in a change of 4.1% among films, against a bar of 3.5% and 19% for predicting no change", "least_change_taken_as_resolved": "7%"}, "dielectric constant κ": {"bar": "missed, with an error in a change of 37% (45% among films), against a bar of 15% and 90% for predicting no change", "least_change_taken_as_resolved": "45%"}, "Tauc gap": {"bar": "missed, with an error in a change of 23%, against a bar of 9% and 39% for predicting no change", "least_change_taken_as_resolved": "26%"}, "mean bond length": {"bar": "missed, with an error in a change of 2.7% among films, against a bar of 2% and 22% for predicting no change", "least_change_taken_as_resolved": "4%"}, "mean coordination number": {"bar": "missed, with an error in a change of 13% (15% among films), against a bar of 10% and 69% for predicting no change", "least_change_taken_as_resolved": "17%"}}}, "density_g_per_cm3": {"mean": 3.791, "standard_error": 0.028, "cells": 6}, "youngs_modulus_gpa": {"mean": 141.748, "standard_error": 4.887, "cells": 6}, "refractive_index": {"mean": 1.995, "standard_error": 0.005, "cells": 4}, "static_dielectric_constant": {"mean": 12.195, "standard_error": 0.445, "cells": 4}, "tauc_gap_ev": {"mean": 4.446, "standard_error": 0.043, "cells": 4}, "mean_coordination": {"mean": 4.738, "standard_error": 0.028, "cells": 6}, "mean_bond_length_angstrom": {"mean": 1.995, "standard_error": 0.006, "cells": 6}, "formation_energy_ev_per_atom": {"mean": -2.149, "standard_error": 0.005, "cells": 6}, "reuss_lower_bound_on_youngs_modulus_gpa": 133.173, "neighbours": {"N": {"Si": {"number": 2.235, "median_distance_angstrom": 1.721}, "Y": {"number": 1.314, "median_distance_angstrom": 2.407}}, "O": {"Si": {"number": 1.358, "median_distance_angstrom": 1.654}, "Y": {"number": 1.689, "median_distance_angstrom": 2.327}}, "Si": {"N": {"number": 2.78, "median_distance_angstrom": 1.721}, "O": {"number": 1.226, "median_distance_angstrom": 1.654}}, "Y": {"N": {"number": 3.19, "median_distance_angstrom": 2.407}, "O": {"number": 2.976, "median_distance_angstrom": 2.327}}}, "spectrum": {"note": "Near and below the gap it includes the defect states that so fast a quench leaves.", "photon_energy_ev": [3.4, 3.9, 4.4, 4.9, 5.4, 5.9, 6.4, 6.9, 7.4], "epsilon_2": [0.0, 0.001, 0.048, 0.211, 0.617, 1.314, 2.007, 2.649, 3.202]}, "notes_on_the_results": {"remarks": ["HSE06's highest filled and lowest empty levels at Γ, which may be a defect's, lie 4.14, 4.28, 3.96, 4.14 eV apart in the cells. It puts the six levels on each side of the gap 0.93 eV further apart, on average, than r²SCAN does.", "Tauc's line is fitted to the cells' mean r²SCAN spectrum of independent electrons, raised by that much, where α is 30,000 to 200,000 cm⁻¹. α first reaches 10,000 cm⁻¹ at 4.70 eV and 100,000 cm⁻¹ at 5.60 eV.", "The cells' own indices are 2.011, 1.992, 1.992, 1.986, and those cells' mean density is 3.821 g/cm³."]}, "run_times": ["melt and quench on the learned potential PET-MAD-S 1.6 (with VASP's single points, to correct its pressure), 6 runs (99 to 102 atoms): 5,504 to 9,431 s each on 4 vCPUs (AMD EPYC).", "r²SCAN+rVV10 relaxation in VASP, 6 runs (99 to 102 atoms): 319 to 901 s each on 16 vCPUs (AMD EPYC).", "r²SCAN response to a field in VASP, 4 runs (99 to 102 atoms): 713 to 2,649 s each on 16 vCPUs (AMD EPYC, Intel Xeon).", "r²SCAN+rVV10 force constants in VASP, 4 runs (99 to 102 atoms): 478 to 665 s each on 16 vCPUs (AMD EPYC).", "r²SCAN+rVV10 elastic constants in VASP, 6 runs (99 to 102 atoms): 788 to 1,939 s each on 16 vCPUs (AMD EPYC).", "HSE06 levels in VASP, 4 runs (99 to 102 atoms): 165 to 353 s each on 16 vCPUs (AMD EPYC).", "r²SCAN optical spectrum in VASP, 4 runs (99 to 102 atoms): 395 to 830 s each on 16 vCPUs (AMD EPYC, Intel Xeon)."]}